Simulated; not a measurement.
{"formula": "SrAg2Sn2", "space_group": "I4/mmm", "property": "optical response and colour of a metal", "method": {"name": "r²SCAN", "program": "dft", "known_error": "In our tests on 21 metals, its reflectance near 633 nm missed the measured one by 4 percentage points in the median, but by 19 to 28 in copper, TiN and AuAl₂, and in an earlier test by 38 in VN."}, "notes": ["The spectrum is that of independent particles, without local fields or spin–orbit coupling. The free electrons' damping isn't calculated, but taken as 0.1 eV. The transitions between bands are smeared by 0.1 eV, and their lifetimes, which would smooth peaks and dips, are left out.", "A reflectance is a flat surface's at normal incidence, and the colour is that of its mirror reflection in daylight. They and ε are means over polarisations. The film is free-standing and has that mean ε, and the sunlight is AM1.5G. The sphere is far smaller than the wavelength, and a value for a range is a mean over photon energy. The dip is the lowest clear local minimum from 390 to 750 nm, and its place is only rough.", "r²SCAN puts the filled d bands of Ag too high, so any transitions from them begin too low, in a true metal by some tenths of an eV.", "The lowest plasmon is taken as the first energy at which ε₁ rises through zero with an ε₂ under 2, or under 5 if that zero is sharp. The strongest peak of energy loss can lie far higher. Over 8 eV ε₁ often grazes zero, so the plasmon can be many eV wide, and another zero could have counted. Its energy hasn't been tested against measurement.", "The remaining notes are on the crystal's structure and ground state.", "A crystal with this formula and space group has been made, but this one began from another, predicted structure, and needn't have the same arrangement of atoms."], "structure": {"cell": {"a": 4.625, "c": 12.071}, "sites": [["Sr", "2a", 0, 0, 0], ["Ag", "4e", 0, 0, 0.3884], ["Sn", "4d", 0, 0.5, 0.25]], "relaxed_in": "r²SCAN", "starting_structure": "a calculated one from the Alexandria database"}, "values": {"unscreened_plasma_energy_of_free_electrons_eV": 6.53, "least_unscreened_plasma_energy_over_polarisations_eV": 4.84, "polarisation_of_plasmon_and_onset": "across c", "lowest_plasmon_eV": 11.65, "interband_onset_eV": null, "reflectance_percent": {"450 nm": 46, "550 nm": 62, "633 nm": 76, "650 nm": 77}, "permittivity_at_633_nm": {"ε1": -12, "ε2": 6.1}, "dip_in_reflectance": {"wavelength_nm": 480, "reflectance_percent": 41}, "interband_ε2": {"0.5 eV": 29, "0.75 eV": 38, "1 eV": 29, "1.25 eV": 16, "1.5 eV": 14, "2 eV": 5.2, "3 eV": 8.2, "5 eV": 4.5}, "plasmonic_quality_−ε1/ε2_at_633_nm": 2.0, "colour_CIELAB": {"L*": 83, "a*": 7, "b*": 17, "C*": 18}, "sunlight_absorbed_by_an_opaque_piece_percent": 30, "daylight_through_a_10_nm_film_percent": 56, "width_of_hyperbolic_range_eV": 0.0, "absorption_of_a_small_sphere_in_water_um2_per_um3": {"400 to 700 nm": 26, "700 to 1350 nm": 3.9}, "mean_interband_ε2_from_800_to_2500_nm": 25}, "ground_state": {"method": "r²SCAN", "program": "dft", "energy_above_hull_meV_per_atom": 95, "magnetic_order": "none"}, "notes_on_the_results": {"notes": ["The free electrons' plasma energy is 6.53 eV (7.2 across c and 4.8 along c). The plasmon is given for light polarised across c, where the crystal conducts best. With the transitions between bands, the lowest plasmon lies at 11.65 eV, where that polarisation's ε₁ rises through zero and ε₂, with the free electrons' part, is 0.65.", "Up to 8 eV, the mean ε₂ of the transitions between bands has local peaks of 44 at 0.8 eV and 10 at 3.7 eV. For light polarised across c, the ε₂ of the transitions between bands is already over 1 at 0.3 eV, the lowest energy that is looked at, so no onset is given. A clear window, in which it stays under 1 just above the plasmon, is looked for only where the plasmon lies under 5 eV.", "At 633 nm, by axis, ε is −16 + 5.2i across c and −4.9 + 8.0i along c. Depending on the polarisation, it reflects 86% across c and 55% along c, a contrast of 31 points.", "Between 0.5 and 5 eV, a small sphere of it in water absorbs with its most prominent peak at 2.47 eV, where its cross-section for each volume is 41 μm² per μm³ and ε is −4.5 + 4.6i for the polarisation that absorbs most. By 5 eV that cross-section has risen further, to 119. The sphere's plasmon needs ε₁ near −3.5 and a small ε₂.", "From 2.22 eV to 3.80 eV, ε₁ is negative for one polarisation and positive for another, and that is the widest of several such stretches. But to count as hyperbolic it has to be larger in size than ε₂ in both, and no such range is 0.05 eV wide. Within that stretch it comes nearest at 2.46 eV, where ε is −4.6 + 4.5i across c and 5.3 + 5.2i along c.", "The remaining notes are on the crystal's structure and ground state.", "The crystal lies 95 meV per atom above another structure of this formula, a measured one (COD 7209363) in space group I4/mmm too but with its atoms arranged differently."]}, "run_times": {"this_property": ["r²SCAN single point with independent-particle optics (5 atoms, 512 k-points, 81 bands, k·p interpolation between the k-points): 30 s on 4 vCPUs (AMD EPYC)."]}}